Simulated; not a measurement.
{"formula": "Zr3CNS", "space_group": "P-3m1", "property": "plasma frequency and Fermi velocity", "method": {"name": "r²SCAN", "program": "The DFT code and BoltzTraP2 26.3.1", "known_error": "In our tests on 28 metals, its plasma frequencies missed the measured ones by 13% in the median and were mostly too high, most of all in the magnets Fe and FeSn, at 1.7 and 2.6 times the measured."}, "notes": ["BoltzTraP2 interpolated the bands from 1050 irreducible k-points. The sums over the Fermi surface are at 300 K, without spin–orbit coupling. The plasma frequency is Drude's, unscreened. All electrons are taken to have one mean free path λ, which isn't calculated. Correlations that make electrons heavier are left out."], "values": {"plasma_frequency_eV": 3.11, "rms_fermi_velocity_1e5_m_per_s": 4.3, "resistivity_times_mean_free_path_1e-16_ohm_m2": 23.8, "lowest_plasma_frequency_eV": 2.9, "highest_plasma_frequency_eV": 3.21, "resistivity_times_mean_free_path_along_best_axis_1e-16_ohm_m2": 22.2, "resistivity_times_mean_free_path_along_worst_axis_1e-16_ohm_m2": 27.8}, "structure": {"cell": {"a": 3.359, "c": 17.547}, "sites": [["Zr", "1a", 0, 0, 0], ["Zr", "1b", 0, 0, 0.5], ["Zr", "2d", "1/3", "2/3", 0.1442], ["Zr", "2d", "1/3", "2/3", 0.3537], ["C", "2d", "1/3", "2/3", 0.58], ["N", "2d", "1/3", "2/3", 0.9277], ["S", "2c", 0, 0, 0.2466]], "relaxed_in": "r²SCAN", "starting_structure": "a calculated one from the Open Quantum Materials Database"}, "ground_state": {"method": "r²SCAN", "program": "dft", "energy_above_hull_meV_per_atom": 89, "magnetic_order": "none"}, "notes_on_the_results": {"notes": ["The plasma frequency is 3.21 eV in the ab plane and 2.90 along c, with a root mean square of 3.11. On their own k-mesh, these sums have 0.29 states per eV and atom at the Fermi level.", "The resistivity times λ is 22.2 × 10⁻¹⁶ Ω m² in the ab plane and 27.8 along c, with a harmonic mean of 23.8."]}, "run_times": {"this_property": ["r²SCAN single point with band energies (12 atoms, 288 k-points, bands at 54 k-points): 24 s on 4 vCPUs (Intel Xeon).", "r²SCAN single point with band energies, 6 runs (12 atoms, 288 k-points): from 7 s (bands at 151 k-points) to 39 s (bands at 1,050 k-points) on 16 vCPUs, summing to 2.0 min.", "BoltzTraP2, band interpolation and Boltzmann transport, 4 runs (12 atoms, 6 bands): from 5 s (151 irreducible k-points) to 11 s (1,050 irreducible k-points) on 4 vCPUs (AMD EPYC), summing to 27 s.", "Together these used 35 vCPU-minutes."]}}